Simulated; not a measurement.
{"formula": "Cs12O3Cl5", "space_group": "P-62m", "property": "electric field gradients and quadrupole couplings", "method": {"name": "r²SCAN+rVV10", "program": "dft", "known_error": "In our tests on 74 crystals, none a known magnet or with a U, 83 quadrupole couplings lay typically 10% from the measured ones, but small ones can be far off, and in four salts with nearly degenerate d orbitals Fe's Mössbauer splittings were mostly 1.6 to 3 times too large."}, "notes": ["The gradients are for atoms at rest. Vzz is the tensor's principal value of largest size. A coupling is the size of eQVzz/h, for the isotope's tabulated quadrupole moment Q (Stone, IAEA, INDC(NDS)-0833, 2021). A site's number counts its element's sites in the structure's order.", "The gradients are those of the magnetic state, whose order, uneven filling of the orbitals or slight distortion can give a site a gradient or an asymmetry that the structure's symmetry forbids. Where it makes a site's atoms differ, the largest is given. An NQR line leaves out the hyperfine field of that order, which would split it.", "The remaining notes are on the crystal's structure and ground state.", "Without a U, r²SCAN+rVV10 can turn an insulating oxide or halide with moments into a metal.", "r²SCAN+rVV10 can give a metal moments that are too large, or that the real one lacks, and can choose the wrong order."], "caution": "Some of these results are doubtful; see the notes after them.", "structure": {"cell": {"a": 13.809, "c": 4.575}, "sites": [["Cs", "3f", 0.1851, 0, 0], ["Cs", "3f", 0.4635, 0, 0], ["Cs", "6k", 0.2104, 0.7716, 0.5], ["O", "3g", 0.3401, 0, 0.5], ["Cl", "2c", "1/3", "2/3", 0], ["Cl", "3f", 0.711, 0, 0]], "relaxed_in": "r²SCAN+rVV10", "starting_structure": "a calculated one from the Alexandria database"}, "values": {"sites": {"Cs1": {"Vzz_1e21_V_per_m2": -5.68, "asymmetry": 0.82, "isotope": "133Cs", "quadrupole_coupling_size_MHz": 0.471, "highest_NQR_line_MHz": 0.094}, "Cs2": {"Vzz_1e21_V_per_m2": 17.0, "asymmetry": 0.19, "isotope": "133Cs", "quadrupole_coupling_size_MHz": 1.41, "highest_NQR_line_MHz": 0.3}, "Cs3": {"Vzz_1e21_V_per_m2": 6.19, "asymmetry": 0.69, "isotope": "133Cs", "quadrupole_coupling_size_MHz": 0.513, "highest_NQR_line_MHz": 0.104}, "O": {"Vzz_1e21_V_per_m2": -1.1, "asymmetry": 0.78, "isotope": "17O", "quadrupole_coupling_size_MHz": 0.681, "highest_NQR_line_MHz": 0.187}, "Cl1": {"Vzz_1e21_V_per_m2": -1.12, "asymmetry": 0.0, "Vzz_axis": "along c", "isotope": "35Cl", "quadrupole_coupling_size_MHz": 2.21, "highest_NQR_line_MHz": 1.11}, "Cl2": {"Vzz_1e21_V_per_m2": 1.06, "asymmetry": 0.11, "Vzz_axis": "at right angles to c", "isotope": "35Cl", "quadrupole_coupling_size_MHz": 2.1, "highest_NQR_line_MHz": 1.05}}}, "ground_state": {"method": "r²SCAN+rVV10", "program": "dft", "energy_above_hull_meV_per_atom": 32, "magnetic_order": "ferromagnetic", "kind_of_order_is_decided_in_this_method": false}, "notes_on_the_results": {"notes": ["By Löwdin's projections, Cl1's p orbital along the axis of Vzz holds 1.83 electrons, and the two across it 1.82 each on average; Cl2's p orbital along the axis of Vzz holds 1.80 electrons, and the two across it 1.82 each on average. These counts move charge from anions to cations, so they compare only between sites with like neighbours, and to about 0.03 electron. In our tests an imbalance of under 0.2 electron followed the gradient poorly.", "At Cs1, Cs2, Cs3 and O, a coarser mesh of k-points may change the gradient by up to a quarter, or by 0.04 × 10²¹ V/m² where it is small.", "Where the asymmetry is near 1, Vzz's sign and axis say little.", "The remaining notes are on the crystal's structure and ground state.", "The magnetic order is undecided, since no order with opposed spins was tried."]}, "run_times": {"this_property": ["r²SCAN+rVV10 single point with electric field gradients, 2 runs (20 atoms, spin-polarised): 3.4 min (176 k-points) and 3.8 min (350 k-points) on 16 vCPUs (Intel Xeon).", "r²SCAN+rVV10 single point (20 atoms, 176 k-points, spin-polarised): 4.5 min on 16 vCPUs (Intel Xeon).", "Together these used 3.1 vCPU-hours."]}}